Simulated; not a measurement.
{"formula": "Tl3PmBi2S6", "space_group": "C2/m", "property": "refractive index and optical absorption", "method": {"name": "r²SCAN+rVV10 by independent particles, moved to HSE06's gap, without excitons, local fields, phonons or spin–orbit coupling", "program": "our DFT code", "known_error": "We have no test with 4f electrons held in the core, and in our tests on 54 other crystals with direct gaps over 1.2 eV, it missed the refractive index measured below the gap by 3% on average."}, "notes": ["If p, d or f levels of Tl and Bi form a band edge, spin–orbit coupling mixes them, which can shrink the spread between polarisations. The 4f electrons of Pm are held in the core, so every transition from or to them is missing, and the real crystal can absorb light below these onsets.", "The onsets share the error of HSE06's gap. In our tests on 56 compounds of Tl, Pb or Bi, HSE06 without spin–orbit coupling missed the measured gap by 0.5 eV on average, and was usually too wide.", "Coordinates of k are in the reciprocal axes of the conventional cell.", "The remaining notes are on the crystal's structure and ground state.", "Pm is calculated as trivalent, with its 4f electrons held in the core, so their moment and levels are left out. Its PAW file is pslibrary's, regenerated with an added f projector that was set by agreement with VASP.", "Without spin–orbit coupling, the gap in r²SCAN+rVV10 of a compound of Pb, Bi or Po can be far wider than the real one, as it is in PbTe and Bi₂Te₃.", "With spin–orbit coupling a gap in r²SCAN+rVV10 is usually too narrow, so it needn't be nearer the real one than the gap without.", "The ground state's values with spin–orbit coupling are our DFT code's without it, plus the changes that VASP finds in r²SCAN, since our DFT code can't add it with our PAW files that hold 4f electrons in the core."], "caution": "Some of these results are doubtful; see the notes after them.", "values": {"refractive_index_at_long_wavelengths": 3.17, "electronic_permittivity": 10.0, "refractive_index_at_589_nm": 3.84, "refractive_index_at_589_nm_by_polarisation": {"at 49° from a": 3.82, "along b": 3.83, "at 31° from c": 3.86}, "birefringence_at_long_wavelengths": 0.032, "birefringence_at_589_nm": 0.037, "abbe_number": null, "onset_of_direct_absorption_at_1_per_μm_eV": 2.11, "onset_above_band_gap_eV": 0.57, "onset_of_direct_absorption_at_10_per_μm_eV": 2.49, "direct_absorption_at_589_nm_per_μm": 0.82, "efficiency_of_an_ideal_solar_cell_0.5_μm_thick_by_direct_absorption_percent": 14.6}, "structure": {"cell": {"a": 7.108, "b": 12.315, "c": 7.753, "beta": 107.81}, "sites": [["Tl", "2a", 0, 0, 0], ["Tl", "4g", 0, 0.3339, 0], ["Pm", "2d", 0, 0.5, 0.5], ["Bi", "4h", 0, 0.1666, 0.5], ["S", "4i", 0.2364, 0, 0.7086], ["S", "8j", 0.2366, 0.3336, 0.7103]], "relaxed_in": "r²SCAN+rVV10", "starting_structure": "a calculated one from the Alexandria database"}, "ground_state": {"method": "r²SCAN+rVV10", "program": "our DFT code", "energy_above_hull_meV_per_atom": 0, "magnetic_order_without_4f_moments": "none"}, "notes_on_the_results": {"notes": ["Every transition is moved up by 0.30 eV, which makes the least direct gap 1.96 eV, as in HSE06. The band gap in HSE06 is 1.55 eV, and without phonons nothing is absorbed between the two.", "The transition across r²SCAN+rVV10's least direct gap, at the zone-boundary point k = (0, 1, 0), is allowed: its Kane energy 2|p|²/m is 1.36 eV, as a mean over polarisations. That is summed over the 2 transitions within about 0.03 eV of the lowest.", "Some polarisation reaches 1 per μm at 2.02 eV, and at 2.23 eV all of them do, a spread of 0.21 eV. The first polarisation lies at 3° from a and the last perpendicular to the ab plane, 87° apart.", "Up to 9 eV, the mean ε₂, smoothed by 0.1 eV, has a peak of 22 at 3.9 eV.", "Light of 589 nm lies above the direct gap, so the index there is the real part of a complex one, which we haven't tested and which can change fast with the wavelength. The mean index rises by 0.5892 from 656 to 486 nm, for an Abbe number of 4.8, which doesn't count, since the crystal absorbs at or near those wavelengths.", "Sunlight (AM1.5G) offers 27.3 mA/cm² above the band gap of 1.55 eV, of which a film 500 nm thick on a mirror, with no reflection at its front, absorbs 12.9 by direct transitions. With only the radiative loss of a perfect absorber with that gap, a film's efficiency would be 14.6%. With so indirect a gap a real film also absorbs with a phonon's help, as silicon does, and could be far more efficient.", "Spin–orbit coupling, which is left out, narrows the least direct gap by an estimated 0.32 eV, and may move the onsets by as much. The absorption at 589 nm could then be much stronger. A solar cell's efficiency could be far from this one.", "The remaining notes are on the crystal's structure and ground state.", "The ground state's band edges weren't searched for again with spin–orbit coupling, so its gap with that may be too wide."]}, "run_times": {"this_property": ["Our DFT code, HSE06 single point with band energies (12 atoms, 48 k-points, bands at 3 k-points): 3.5 min on 16 vCPUs (Intel Xeon).", "Our DFT code, r²SCAN+rVV10 single point with independent-particle optics (12 atoms, 4×4×4 k-mesh, 122 bands, k·p interpolation between the k-points): 2.6 min on 4 vCPUs (Intel Xeon).", "Our DFT code, r²SCAN+rVV10 single point with independent-particle optics (12 atoms, 4×4×4 k-mesh, 1 k-point for the optics, 27 empty bands): 70 s on 4 vCPUs (Intel Xeon).", "Together these used 71 vCPU-minutes."]}}